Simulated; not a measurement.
{"molecule": "Ag(C2H4)", "what": "The cross section and rate for the ionisation of (ethylene)silver by electrons, with its polarisability, in the gas", "formula": "C2H4Ag", "ligands": {"C2H4": "ethylene"}, "about": "Each species is calculated as one molecule in vacuum, in its lowest form found. Molecules are chosen to fill series, and some have never been made.", "series": ["The ions of M(C2H4), in the gas", "The ions of AgL (L neutral), in the gas"], "method": {"structure": "The lowest form found of the neutral, a doublet, from starts that the learned potential OrbMol-v2 proposed. It was relaxed in ωB97X-D3(BJ), in PySCF.", "cross_section": "The binary-encounter-Bethe (BEB) model of Kim and Rudd (Phys. Rev. A 50, 3954), a formula with no fitted constant, on the binding and kinetic energies of Hartree–Fock orbitals from PySCF 2.15.1. Those are in def2-TZVP. The level with the largest share (98%) of the orbital that ωB97X-D3(BJ)'s ion lacks is moved to ωB97M-V's vertical ionisation energy, as is any that lies above that, and the others keep Hartree–Fock's energies, which are often too deep. The rates depend strongly on those levels, so they're rougher than the peak. It's the total over all the ions that a collision gives, but leaves out excitation followed by autoionisation. Orbitals of like energies are listed together. Atoms beyond Ne have that basis uncontracted, and SBKJC core potentials, after Huo and Kim (Chem. Phys. Lett. 319, 576). Ionisation from those cores is left out.", "on_G₀W₀'s_levels": "The same sum, on ωB97X-D3(BJ)'s orbitals in that basis, with their binding energies from PySCF's G₀W₀ (density-fitted, by analytic continuation), and with no level moved. Each estimates a band of the photoelectron spectrum, without spin–orbit coupling, though beyond about 20 eV a real band often breaks up into satellites. Levels that DFT puts deeper than 40 eV only keep DFT's energies, and are marked so. A level's make-up is Löwdin's, in the free atoms' orbitals. Each spin has levels of its own, which only roughly stand for the ion's multiplets.", "dipole_and_polarisability": "ωB97M-V without its VV10 term, in PySCF, with all electrons in x2c-TZVPPall and diffuse functions. The polarisability is the electronic part alone, from the dipole in small static fields."}, "checks_against_measurements": ["On 1 measured peak cross section of a transition metal's compound, BEB on Hartree–Fock's levels is off by 0.30 Å² (2.0%), but that is too few to judge. BEB on G₀W₀'s levels is off by 9.7%.", "The rates, and the cross sections away from the peak, aren't checked.", "On 23 measured first photoelectron bands of transition metals' compounds (mostly closed shells), G₀W₀ is off by a mean of 0.25 eV (2.6%) and at most 0.7 eV, which passes the limit of 5% that was set beforehand. Their deeper levels aren't checked.", "On 16 measured polarisabilities (of hydrides, halides, three metallocenes and OsO4), ωB97M-V is off by a mean of 0.31 Å³ (3.6%), which passes the limit of 6% that was set beforehand, as do its trends. It had no case like this one, so this counts as unchecked."], "vertical_ionisation_energy_eV": {"ωB97M-V": 6.17, "PBE0-D3(BJ)": 6.42, "r²SCAN-D4": 6.59, "B2GP-PLYP-D3(BJ)": 6.4, "CCSD(T)": 6.47}, "Hartree–Fock_orbitals_[binding_eV,kinetic_eV,electrons]": [[5.5, 10.2, 1, "moved to the ionisation energy"], [11.0, 34.0, 1], [11.3, 34.2, 1], [13.6, 91.9, 9], [13.8, 83.4, 1], [14.6, 29.3, 2], [16.8, 34.9, 2], [18.3, 25.4, 2], [22.3, 33.7, 2], [29.0, 40.6, 2], [74.0, 75.6, 6], [115.7, 50.6, 2], [306.4, 435.9, 4]], "BEB_cross_section_Å²": {"8 eV": 0.726, "10 eV": 1.39, "12 eV": 1.96, "15 eV": 2.98, "20 eV": 5.02, "30 eV": 7.89, "50 eV": 10.1, "70 eV": 10.6, "100 eV": 10.3, "200 eV": 8.33, "500 eV": 5.05, "1000 eV": 3.11}, "its_peak": {"eV": 71, "Å²": 10.6}, "BEB_rate_coefficient_for_Maxwellian_electrons_m³_per_s": {"kT = 2 eV": {"value": 1.6e-15, "with_the_methods'_highest_and_lowest_ionisation_energies": [1.2e-15, 1.6e-15]}, "kT = 3 eV": {"value": 6.4e-15, "with_the_methods'_highest_and_lowest_ionisation_energies": [5.2e-15, 6.4e-15]}, "kT = 5 eV": {"value": 2.4e-14, "with_the_methods'_highest_and_lowest_ionisation_energies": [2.1e-14, 2.4e-14]}, "kT = 10 eV": {"value": 9e-14, "with_the_methods'_highest_and_lowest_ionisation_energies": [8.5e-14, 9e-14]}}, "on_G₀W₀'s_levels": {"G₀W₀_levels_[binding_eV,kinetic_eV,electrons,make-up]": [[6.2, 13.4, 1, "91% Ag 5s"], [10.6, 62.2, 1, "50% Ag 4d, 47% C 2p"], [10.8, 63.6, 1, "53% Ag 4d, 43% C 2p"], [11.4, 91.5, 6, "100% Ag 4d"], [11.6, 91.3, 2, "100% Ag 4d"], [11.9, 56.8, 1, "50% Ag 4d, 48% C 2p"], [12.2, 54.4, 1, "50% C 2p, 47% Ag 4d"], [13.7, 29.2, 2, "50% C 2p, 48% H 1s"], [15.5, 35.4, 2, "70% C 2p, 25% H 1s"], [16.9, 25.8, 2, "66% C 2p, 28% H 1s"], [20.2, 34.7, 2, "36% H 1s, 34% C 2s"], [25.2, 41.3, 2, "65% C 2s, 22% H 1s"], [64.3, 76.2, 6, "100% Ag 4p", "DFT's"], [102.1, 51.5, 2, "100% Ag 4s", "DFT's"], [280.2, 435.4, 4, "99% C 1s", "DFT's"]], "BEB_cross_section_Å²": {"8 eV": 0.607, "10 eV": 1.2, "12 eV": 1.83, "15 eV": 3.34, "20 eV": 5.78, "30 eV": 9.09, "50 eV": 11.6, "70 eV": 12.1, "100 eV": 11.8, "200 eV": 9.52, "500 eV": 5.75, "1000 eV": 3.53}, "its_peak": {"eV": 72, "Å²": 12.1}, "BEB_rate_coefficient_for_Maxwellian_electrons_m³_per_s": {"kT = 2 eV": 1.5e-15, "kT = 3 eV": 6.3e-15, "kT = 5 eV": 2.6e-14, "kT = 10 eV": 1e-13}, "agreement": "Its first level, at 6.23 eV, is 1% above ωB97M-V's vertical ionisation energy. Its peak is 14% above that on Hartree–Fock's levels, and its rate at kT = 3 eV is 1% below theirs."}, "in_ωB97M-V": {"dipole_moment_D": 2.43, "mean_polarisability_Å³": 13.7}, "atoms_in_ωB97X-D3(BJ)_Å": "Ag 0.000 0.000 0.000; C 1.885 1.621 1.364; C 1.349 2.452 0.474; H 1.461 1.501 2.356; H 2.774 1.042 1.137; H 1.778 2.579 -0.514; H 0.469 3.043 0.706", "run_times": ["ωB97X-D3(BJ) relaxations of a neutral species, with its vibrations, and its single points in four functionals and with spin–orbit coupling, and its ions at that structure, its Hartree–Fock orbitals and its dipole in small fields, in PySCF (7 atoms): 505 s on 4 vCPUs (AMD EPYC).", "ωB97X-D3(BJ) single points of a neutral and its cation, with the neutral's Hartree–Fock orbitals and G0W0 levels, in PySCF (7 atoms): 35 s on 4 vCPUs (AMD EPYC)."]}